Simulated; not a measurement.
{"defect": "a vacancy of O", "place": "5.6 Å into the amorphous SiO₂ from interface 1, strained Si₀.₅Ge₀.₅(001) under SiO₂", "stack": "SiO₂ on strained Si₀.₅Ge₀.₅(001)", "series": ["the O vacancy in a stack of SiO₂ on strained Si₀.₅Ge₀.₅(001), by its depth at interface 1, strained Si₀.₅Ge₀.₅(001) under SiO₂"], "model": "The clean cell has 208 atoms and is 10.9 × 10.9 Å in the plane. It repeats 18 Å of Si₀.₅Ge₀.₅ and 12 Å of amorphous SiO₂, with no vacuum. In the plane the Si₀.₅Ge₀.₅ has r²SCAN's lattice constant of Si (a = 5.444 Å). The alloy is ordered, but its atoms that bond to the film's anions are all Si, and so are those that bear H. Its band edges are those of a 16-atom cell, which in r²SCAN lay within 0.06 eV (about 10% of the gap) of the mean of six random 64-atom ones. The film is one small, fully bonded network of about 2.2 g/cm³, which stands in for the glass. The channel's atoms with one, two and three bonds to O number 2, 5 and 2 at interface 1, and 2, 5 and 0 at interface 2. The cell has the bonds of a model of SiO₂ on Si(001). That is one of 48 networks that were annealed by switching bonds under a model of springs, with six H atoms on chosen sorts of site. The learned potential PET-MAD relaxed the lowest, and r²SCAN chose among eight for a low energy, a clean gap, a small field in the channel and a usual density. The cell was aged until 47 anneals and pushes with PET-MAD proposed nothing that r²SCAN put 0.01 eV lower. r²SCAN then relaxed its atoms and its period. A real interface has many local structures, and this is only one. The disorder of so small a cell leaves a built-in field of about 0.5 V/nm in the film, in HSE06, which shifts its levels with depth.", "method": "Plane-wave PAW DFT in our DFT code, with waves that fade out about a cutoff of 510 eV and end at 561, the one k-point (¼, ¼, ¼) and 0.01 eV of Gaussian smearing. The meta-GGA r²SCAN and the screened hybrid HSE06 each relaxed all the atoms, at a fixed lattice. The learned potential PET-MAD, which knows no charge, relaxed 48 starts near this site and proposed 12 forms. Rough neutral single points, and then the relaxed states' orbitals, suggested which charges could be stable with the Fermi level between about -1.6 and 2.5 eV on HSE06's scale below. No charge past ±4 was tried, nor past ±2 in a cell that differs from the clean one only by an O atom or an added H. r²SCAN relaxed the likeliest forms, and some that were built by rule, with the charge +2, +1 or 0. In each charge that it held, it also relaxed any new form among the lowest two that another learned potential found from those forms and 32 or more distortions. That search had two rounds, whose starts and forms are counted together, repeats included. The second had more and other distortions, and handed up to twice as many forms to r²SCAN. HSE06 relaxed the lowest of them and further starts, with the charge 0. Each charge's lowest state was then solved again, in every functional, with a free spin and a search for lower electronic states. A charge counts only if it stays at the defect. Its periodic images are removed by this study's own solution of Komsa and Pasquarello's model, with a Gaussian charge and a fitted dipole between layers of calculated permittivity, lined up at the far atoms. As a check, HSE06 relaxed each state again in a cell of twice the area, without that search. A layer's band edges are calculated apart, in the same functional on a k-mesh, and lined up by the potential at its inner atoms. They are the bulk material's, and lack a thin layer's confinement, though a monolayer's are those of the lone sheet. A crystal's have r²SCAN's shift from spin–orbit coupling, which nothing else has, and a glass's lie in the tails of its bands. No energy has vibrations or temperature.", "known_errors": "Against 10 measured levels of dangling bonds at Si and SiC under SiO₂, HSE06 was 0.58 eV off on average (28% of the gap). That failed our check, as it did no better between like cases than predicting no change. On Si its +1/0 levels were on average 0.31 eV too low (28%), and its 0/−1 levels 0.13 eV too high (12%). On SiC those of a C adatom over a second-layer C, which may not be the measured centre, were 2.01 eV too high (62%). Against 46 measured levels of main-group defects in bulk crystals, placed in the middle of such stacks' channels, HSE06 gave a value for 43, and was 0.13 eV off on average (7% of the gap). That missed our marks, but beat predicting no change between like cases. Against 24 measured levels of transition metals placed likewise, HSE06 was 0.18 eV off on average (13% of the gap). That passed our check. Against 9 measured levels in insulators, which are less surely assigned, HSE06 gave a value for 7, and was 0.54 eV off on average (8% of the insulator's calculated gap), mostly too low. That missed our marks, but beat predicting no change between like cases. Against 36 measured valence offsets at insulators, HSE06 was 0.73 eV off on average (36% of their size), mostly too low. That missed our marks, but beat predicting no change between like cases. HSE06's isotropic hyperfine couplings were a median of 22% from 9 measured ones. That missed our marks, but beat predicting no change between like cases. This stack's HSE06 barrier for electrons from Si₀.₅Ge₀.₅ into amorphous SiO₂, as a mean over its interfaces, is 0.70 eV (23%) under one laboratory's measurement. A 4×4 k-mesh moved r²SCAN's formation energies of seven defects by up to 0.03 eV (about 1%) in a stack on Si that is 12 Å wide, and a Si vacancy's by 0.18 eV (about 5%) in one of 11 Å. The search for forms had one round unless the method says two, and it can miss a lower one, above all in a glass. After one round, a harder search put some charge over 0.1 eV lower in r²SCAN in 18 of 70 random defects, by 0.55 eV on average (19% of those formation energies) and up to 1.3. After two, a third round did so in 8 of 50 others, by 0.47 eV on average (23% of those formation energies) and up to 1.0. A state with fewer than two unpaired electrons had our DFT code's light search for lower electronic states, and its standard one lowered none of 180 such states. In 139 defects, VASP's r²SCAN levels on the same structures differed by 0.02 eV on average (0.8% of the first layer's HSE06 gap).", "notes": ["Other charges were tried only in r²SCAN, which gave none that HSE06 took up. This cell can't show a shallow level.", "The defect may have further levels in its own layer's wider gap, since a charge whose orbital lies in the bands of Si₀.₅Ge₀.₅ can't be kept on it here."], "conventions": "Edges, levels and orbitals count from each functional's own valence edge of Si₀.₅Ge₀.₅, where that layer comes nearest to the defect. A formation energy has the Fermi level there, and exchanges atoms with O₂ molecules. Atoms keep their numbers in the clean stack. The near atoms' places count from the defect's centre, with z across the layers. Each is at its periodic image nearest that, so a bond may cross the cell's edge. An IAO charge is an atom's charge in our DFT code's intrinsic atomic orbitals.", "the_site_in_the_clean_stack_in_HSE06": {"atoms": [{"atom": "O153", "bonds_angstrom": ["Si 1.617", "Si 1.619"], "bond_angles_degrees": [158.2], "iao_charge": -0.92}], "distances_between_its_neighbours_angstrom": [3.18]}, "band_edges_eV": {"HSE06": {"Si₀.₅Ge₀.₅": {"valence": 0.0, "conduction": 0.74}, "amorphous SiO₂": {"valence": -4.33, "conduction": 3.14}}, "HISS": {"Si₀.₅Ge₀.₅": {"valence": 0.0, "conduction": 0.98}, "amorphous SiO₂": {"valence": -4.87, "conduction": 3.67}}, "TASK": {"Si₀.₅Ge₀.₅": {"valence": 0.0, "conduction": 0.72}, "amorphous SiO₂": {"valence": -4.12, "conduction": 4.37}}, "r²SCAN": {"Si₀.₅Ge₀.₅": {"valence": 0.0, "conduction": 0.42}, "amorphous SiO₂": {"valence": -3.71, "conduction": 2.66}}, "G₀W₀ from HSE06, in the bulk crystal, on HSE06's scale, with no like correction to the defect's levels": {"known_error": "G₀W₀'s edges aren't shown to be better than the hybrids'. It has no vertex terms or vibrations, its gap of Si is 1.41 eV, or 26% over the 1.12 measured at room temperature, and a start from r²SCAN made seven crystals' gaps 6 to 15% narrower.", "Si₀.₅Ge₀.₅": {"valence": -0.55, "conduction": 0.43}}}, "lowest held charges as the Fermi level rises through the gap of Si₀.₅Ge₀.₅": {"HSE06": ["0"], "HISS": ["0"], "TASK": ["0"], "r²SCAN": ["0"]}, "charge_states": [{"charge": "0", "formation_energy_eV": {"HSE06": 5.84, "HISS": 6.4, "r²SCAN": 5.96}, "in_HSE06": {"net_spin_moment_mu_B": 0, "atoms": [{"atom": "Si118", "bonds_angstrom": {"O176": 1.612, "O194": 1.645, "O159": 1.651, "Si137": 2.517}, "bond_angles_degrees": [105.7, 105.9, 107.3, 107.7, 107.9, 121.7], "iao_charge": 1.4, "iao_charge_in_the_clean_stack": 1.86}, {"atom": "Si137", "bonds_angstrom": {"O198": 1.631, "O193": 1.637, "O201": 1.647, "Si118": 2.517}, "bond_angles_degrees": [102.2, 102.6, 109.5, 109.5, 112.8, 120.2], "iao_charge": 1.4, "iao_charge_in_the_clean_stack": 1.85}], "distances_across_the_defect_angstrom": {"Si118–Si137": 2.52}, "new_bonds_angstrom": {"Si118–Si137": 2.52}, "largest_move_of_a_host_atom_angstrom": {"within 5 Å": 0.42, "beyond": 0.4}, "included_correction_for_periodic_images_eV": 0.0, "near_atoms_angstrom": {"Si118": [0.7, 0.12, 1.06], "Si137": [-0.54, -0.75, -0.95], "O176": [2.14, 0.65, 0.56], "O198": [-2.01, -0.09, -1.12], "O159": [0.08, 1.32, 2.0], "O193": [-0.69, -2.34, -0.6], "O201": [0.11, -0.59, -2.46], "O194": [0.96, -1.18, 2.03], "Si140": [-0.89, 2.55, 2.46], "Si117": [-3.0, 0.78, -2.07], "O179": [1.66, 2.82, -1.78], "Si132": [-1.5, -3.44, 0.29], "O180": [-2.41, -2.62, 1.34], "O143": [-2.38, 1.88, 2.35], "Si121": [3.7, 1.04, 0.53], "O206": [-2.71, 2.34, -1.74], "Si116": [1.23, -1.76, 3.52]}}, "change of HSE06's formation energy in a cell of twice the area, eV": 0.0, "higher_forms_without_the_electronic_search": {"r²SCAN": [{"eV_higher": 3.12, "net_spin_moment_mu_B": 0, "new_bonds_angstrom": {"Si137–O188": 1.94}}]}}], "to_add_to_HSE06's_formation_energies_eV": {"with O from amorphous SiO₂ that is in equilibrium with the element Si": -4.29}, "charges_tried_and_not_held": {"r²SCAN": {"+2": "a hole lay in the stack's own filled states, wholly or in part"}}, "agreement_of_the_functionals": {"formation_energies_of_one_sign": "1 of 1"}, "run_times": ["r²SCAN relaxation in our DFT code, 10 runs (207 to 208 atoms): 57 to 459 s each on 16 vCPUs (AMD EPYC, AMD EPYC 9755, Intel Xeon, Intel Xeon 6975P-C).", "search of the defect's forms with the learned potential PET-MAD, 2 runs (207 atoms): 234 to 348 s each on 16 vCPUs (AMD EPYC).", "r²SCAN single point with a search for lower states in our DFT code, 4 runs (207 to 208 atoms): 113 to 461 s each on 16 vCPUs (AMD EPYC, Intel Xeon).", "r²SCAN rough single points on the proposed forms in our DFT code, 2 runs (207 atoms): 60 to 214 s each on 16 vCPUs (Intel Xeon 6975P-C, Intel Xeon Platinum 8259CL).", "relaxations with a learned potential, and not DFT, 4 runs (207 atoms): 6 to 15 s each on one shared H100.", "HSE06 relaxation in our DFT code, 2 runs (207 to 208 atoms): 292 to 298 s each on 16 vCPUs (AMD EPYC).", "HSE06 single point with a search for lower states in our DFT code (208 atoms): 31 s on one H200.", "HSE06 single point with a search for lower states in our DFT code (207 atoms): 36 s on one H100.", "HISS single point with a search for lower states in our DFT code, 2 runs (207 to 208 atoms): 48 to 64 s each on one H100.", "TASK single point with a search for lower states in our DFT code (207 atoms): 12 s on one H100.", "TASK single point with a search for lower states in our DFT code (208 atoms): 99 s on 16 vCPUs (AMD EPYC).", "r²SCAN relaxation in our DFT code (208 atoms): 19 s on one H100.", "HSE06 relaxation in our DFT code (416 atoms): 37 s on one H200.", "HSE06 relaxation in our DFT code (415 atoms): 45 s on one H100."]}